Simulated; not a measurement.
{"formula": "Y2S3", "space_group": "P2_1/m", "property": "relaxed structure and formation energy", "method": {"name": "r²SCAN", "program": "dft", "known_error": "On compounds other than oxides and halides in our tests, it missed measured formation enthalpies by 0.06 eV per atom and volumes by 1.6% on average. Its competing phases and elements may have used any of our builds. Put on one zero, their energies agreed within 0.13 meV per atom in nine of ten, but about one magnetic run in fifty ended in another state."}, "notes": ["A learned potential took the relaxation's first steps, and DFT finished it. No distortion of lower symmetry was looked for, except any that an order of spins or orbitals brings, so the crystal may be unstable against one.", "The hull is built from a list of measured and predicted phases of these elements, in the same method. Most of those were relaxed by a learned potential and then loosely by DFT, which in a few left the potential's cell as it was.", "In our tests the cohesive energies of 22 transition metals missed by 0.4 eV per atom on average, and a compound carries its elements' errors in proportion.", "A label such as Y1 counts that element's sites, in the structure's order.", "A crystal with this formula and space group has been made, but this one began from another, predicted structure, and needn't have the same arrangement of atoms.", "The formation energy is relative to hcp Y (ferromagnetic in r²SCAN, unlike the real metal; the moments lower that metal by about 40 meV per Y atom) and orthorhombic S₈.", "The gap in r²SCAN is typically 20 to 30% too narrow, by our tests."], "values": {"formation_energy_eV_per_atom": -2.393, "energy_above_hull_meV_per_atom": 16, "cohesive_energy_eV_per_atom": 5.81, "band_gap_eV": 1.5, "gap_is_direct": true, "least_direct_gap_eV": 1.5, "density_g_per_cm3": 3.91, "volume_Å3_per_atom": 23.25, "magnetic_order": "none", "dimensions_of_bonding": 3, "is_polar": false, "nearest_neighbours_Å": {"Y–S": 2.66}, "neighbours": {"Y1": "8 S at 2.81 to 3.03 Å", "Y2 and Y3": "6 S at 2.66 to 2.78 Å [YS₆ octahedron, angles 82 to 99°]", "Y4": "7 S at 2.69 to 2.94 Å", "S1, S4 and S6": "5 Y at 2.73 to 3.03 Å", "S2, S3 and S5": "4 Y at 2.66 to 2.91 Å"}, "shortest_distances_of_other_pairs_Å": {"Y–Y": 3.86}, "lowest_mixture_of_other_formulas": [{"formula": "Y15S22", "space_group": "C2/m", "share_of_atoms": 0.925, "formation_energy_eV_per_atom": -2.394, "structure_is_by_analogy": true}, {"formula": "YS2", "space_group": "C2/m", "share_of_atoms": 0.075, "formation_energy_eV_per_atom": -2.004, "structure_is_from": "OQMD"}], "energy_above_that_mixture_meV_per_atom": -28}, "measured": ["Measured on Y2S3 (monoclinic, P21/m): band gap 2.58 eV.", "Measured on Y2S3 (monoclinic, P21/m): density 3.91 g/cm³.", "Measured on Y2S3 (monoclinic, P21/m): density 3.87 g/cm³ (theoretical density)."], "structure": {"cell": {"a": 11.019, "b": 3.946, "c": 11.288, "beta": 108.66}, "sites": [["Y", "2e", 0.0441, 0.25, 0.1899], ["Y", "2e", 0.1612, 0.25, 0.5838], ["Y", "2e", 0.4327, 0.25, 0.3315], ["Y", "2e", 0.6826, 0.25, 0.0036], ["S", "2e", 0.1106, 0.25, 0.9622], ["S", "2e", 0.3984, 0.25, 0.5634], ["S", "2e", 0.477, 0.25, 0.1128], ["S", "2e", 0.7452, 0.25, 0.7768], ["S", "2e", 0.8094, 0.25, 0.2509], ["S", "2e", 0.9185, 0.25, 0.5982]], "relaxed_in": "r²SCAN", "before_relaxation": {"source": "a guess, made by putting other elements into another crystal's structure, and relaxing or resizing it with learned potentials", "space_group": "P2_1/m", "cell": {"a": 11.027, "b": 3.938, "c": 11.292, "beta": 108.8}, "sites": [["Y", "2e", 0.044, 0.25, 0.1896], ["Y", "2e", 0.1616, 0.25, 0.5834], ["Y", "2e", 0.432, 0.25, 0.3315], ["Y", "2e", 0.683, 0.25, 0.0033], ["S", "2e", 0.1098, 0.25, 0.9614], ["S", "2e", 0.3989, 0.25, 0.5633], ["S", "2e", 0.4763, 0.25, 0.1127], ["S", "2e", 0.7457, 0.25, 0.7776], ["S", "2e", 0.809, 0.25, 0.2505], ["S", "2e", 0.919, 0.25, 0.5988]]}}, "notes_on_the_results": {"notes": ["Through its 6 to 8 S, each Y shares faces with 0 to 3 Y, edges with 7 to 8 Y, and corners with 5 to 7 Y.", "The crystal lies 16 meV per atom above another structure of this formula, one built by analogy with a form of Tm₂S₃, in space group Ia-3. That structure has a formation energy of −2.408 eV per atom and 25.7 Å³ per atom, and is listed with 40 atoms in its primitive cell. On its own mesh of k-points, that structure's gap is 2.6 eV in r²SCAN.", "The relaxed crystal is itself among the listed phases.", "No moments survive from a start with parallel spins.", "The band gap is direct, at Γ."]}, "run_times": {"relaxation_and_ground_state": ["The learned potential PET-MAD, first guess at the structure, which DFT may not use (20 atoms): 8 s on 4 vCPUs (AMD EPYC).", "r²SCAN single point (20 atoms, 20 k-points, spin-polarised): 31 s on 4 vCPUs (Intel Xeon).", "r²SCAN single point (20 atoms, 90 k-points): 12 s on 16 vCPUs (Intel Xeon).", "r²SCAN relaxation (20 atoms, 20 k-points, 4 steps): 6 s on 16 vCPUs (AMD EPYC).", "r²SCAN single point with band energies (20 atoms, 20 k-points, bands at 57 k-points): 24 s on 16 vCPUs (Intel Xeon).", "r²SCAN single point with band energies (20 atoms, 20 k-points, bands at 5 k-points): 21 s on 4 vCPUs (Intel Xeon).", "Together these used 15 vCPU-minutes."]}}